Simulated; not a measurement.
{"formula": "LaNi2Sn2", "space_group": "P4/nmm", "property": "electric field gradients and quadrupole couplings", "method": {"name": "r²SCAN", "program": "our DFT code", "known_error": "In our tests on 74 crystals, 83 quadrupole couplings of various elements lay typically 10% from the measured ones, and within 25% four times in five, though small ones can be far off."}, "notes": ["The gradients are for atoms at rest. Vzz is the tensor's principal value of largest size. A coupling is the size of eQVzz/h, for the isotope's tabulated quadrupole moment Q (Stone, IAEA, INDC(NDS)-0833, 2021). A site's number counts its element's sites in the structure's order.", "Spin–orbit coupling is left out, which can move the gradients at and beside Sn. In our tests it moved some heavy elements' by next to nothing, and Bi's in Bi₂Se₃ by over half."], "caution": "Some of these results are doubtful; see the notes after them.", "values": {"sites": {"La": {"Vzz_1e21_V_per_m2": 3.47, "asymmetry": 0.0, "Vzz_axis": "along c (towards a neighbouring Sn)", "isotope": "139La", "quadrupole_coupling_size_MHz": 17.3, "highest_NQR_line_MHz": 3.7}, "Ni1": {"Vzz_1e21_V_per_m2": 0.27, "asymmetry": 0.0, "isotope": "61Ni", "quadrupole_coupling_size_MHz": 1.06, "highest_NQR_line_MHz": 0.532}, "Ni2": {"Vzz_1e21_V_per_m2": -1.52, "asymmetry": 0.0, "isotope": "61Ni", "quadrupole_coupling_size_MHz": 5.97, "highest_NQR_line_MHz": 2.98}, "Sn1": {"Vzz_1e21_V_per_m2": -13.2, "asymmetry": 0.0}, "Sn2": {"Vzz_1e21_V_per_m2": 1.62, "asymmetry": 0.0}}}, "structure": {"origin_choice": 2, "cell": {"a": 4.469, "c": 10.17}, "sites": [["La", "2c", 0.25, 0.25, 0.2396], ["Ni", "2a", 0.75, 0.25, 0], ["Ni", "2c", 0.25, 0.25, 0.6266], ["Sn", "2b", 0.75, 0.25, 0.5], ["Sn", "2c", 0.25, 0.25, 0.8767]], "relaxed_in": "r²SCAN", "starting_structure": "a calculated one from the Materials Project"}, "ground_state": {"method": "r²SCAN", "program": "our DFT code", "energy_above_hull_meV_per_atom": 0, "magnetic_order": "none"}, "notes_on_the_results": {"notes": ["The gradient at Ni1 and Ni2 is less sure than the known error says. In our repeats of gradients over 0.3 × 10²¹ V/m² that passed our other checks, our DFT code's and VASP's sizes differed by over a quarter at 17 of 48 sites of Ni and 12 of 44 of Ir, against 4% of all others.", "At Ni1, Ni2, Sn1 and Sn2, a coarser mesh of k-points may change the gradient by up to a quarter, or by 0.04 × 10²¹ V/m² where it is small."]}, "run_times": {"this_property": ["Our DFT code, r²SCAN single point with electric field gradients, 2 runs (10 atoms): 15 s (968 k-points) and 19 s (1,960 k-points) on 16 vCPUs (AMD EPYC)."]}}